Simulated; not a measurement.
{"formula": "Tl3TaSe2S2", "space_group": "Fmm2", "property": "spin–orbit splittings at the band edges", "method": {"name": "r²SCAN with spin–orbit coupling", "program": "dft", "known_error": "In our tests on 11 semiconductors with no atom heavier than tellurium, r²SCAN's split-off energies were typically 5% under the measured ones (in Carrier and Wei, arXiv:cond-mat/0403409), while its gaps are usually too narrow, and its spin splittings have had only one test against measurement (Sakano et al., arXiv:1205.3005)."}, "notes": ["The bands, and so the gap, were made self-consistent with spin–orbit coupling, with no atom moved.", "Coordinates of k are in the reciprocal axes of the conventional cell.", "The remaining notes are on the crystal's structure and ground state.", "The gap in r²SCAN+rVV10 is typically 20 to 30% too narrow, by our tests.", "With spin–orbit coupling a gap in r²SCAN+rVV10 is usually too narrow, so it needn't be nearer the real one than the gap without."], "values": {"r²SCAN_gap_without_the_coupling_eV": 2.24, "r²SCAN_gap_with_the_coupling_eV": 1.8, "valence_top_at": "near k = (0.97, 0, 0)", "conduction_bottom_at": "near k = (0.92, 1, 0)", "valence_spin_splitting_meV": 13, "valence_spin_splitting_coefficient_α_eV_Å": 0.39, "conduction_spin_splitting_meV": 45, "conduction_spin_splitting_coefficient_α_eV_Å": 0.46}, "structure": {"cell": {"a": 10.621, "b": 11.318, "c": 7.804}, "sites": [["Tl", "4a", 0, 0, 0], ["Tl", "8b", 0.25, 0.25, 0.0539], ["Ta", "4a", 0, 0, 0.5081], ["Se", "8c", 0, 0.1771, 0.3356], ["S", "8d", 0.1716, 0, 0.6799]], "relaxed_in": "r²SCAN+rVV10", "starting_structure": "a calculated one from the Materials Project"}, "ground_state": {"method": "r²SCAN+rVV10", "program": "dft", "energy_above_hull_meV_per_atom": 0, "magnetic_order": "none"}, "notes_on_the_results": {"notes": ["Without the coupling, the conduction edge at the zone-boundary point k = (0.5, 0.5, 0.5) has three levels within 462 meV. With it, the second pair of levels there lies 321 meV higher than the first, and the third 607 meV higher. The closest fit to one threefold level has a split-off energy of 341 meV. That doesn't count as a value, since levels so far apart may be unrelated, and fit by chance.", "Without the coupling, the valence edge isn't a threefold level that lies clear of the other bands, so it gets no split-off energy.", "Spins at the valence edge: the band's two branches lie 13 meV apart. The edge lies 0.016 Å⁻¹ from the zone-boundary point k = (1, 0, 0), where time reversal makes them meet, and 3.2 meV higher than the band there. Near that point they part by 2αk, with a linear coefficient α of 0.39 eV Å along [1 0 0] and next to nothing across it. The spins keep mostly to one axis, along [0 1 0]. Their component along it makes up 99% of their squared length, with each direction of k weighted by its splitting squared. Rashba's pattern makes up 61% of the spins' squared length, with the same weights.", "Spins at the conduction edge: the band's two branches lie 45 meV apart. The edge lies 0.049 Å⁻¹ from the zone-boundary point k = (0, 0, 1), where time reversal makes them meet, and 11 meV lower than the band there. Near that point they part by 2αk, with a linear coefficient α of 0.46 eV Å along [1 0 0], 0.29 along [0 1 0], and next to nothing at right angles to both. The spins circle round the point at right angles to k, in Rashba's pattern. Their component along any one axis makes up at most 64% of their squared length, with each direction of k weighted by its splitting squared. Rashba's pattern makes up 98% of the spins' squared length, with the same weights."]}, "run_times": {"this_property": ["r²SCAN single point, 2 runs (8 atoms): 15 s (36 k-points) and 32 s (192 k-points) on 4 vCPUs (Intel Xeon).", "r²SCAN single point with band energies, 3 runs (8 atoms, 36 k-points): from 20 s (bands at 15 k-points) to 45 s (bands at 57 k-points) on 4 vCPUs (Intel Xeon), summing to 88 s.", "r²SCAN+SOC single point with band energies (8 atoms, 36 k-points, with a search for the band edges over many further k-points): 30 s on 16 vCPUs (Intel Xeon).", "Together these used 17 vCPU-minutes."]}}